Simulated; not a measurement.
{"formula": "Cs2PaOI5", "space_group": "I4mm", "property": "relaxed structure and formation energy", "method": {"name": "r²SCAN+rVV10", "program": "dft", "known_error": "On compounds of Pa to Cm in our tests, with or without rVV10, it missed over 50 measured formation enthalpies by 0.07 to 0.08 eV per atom and 147 volumes by 2.2% on average. Its competing phases and elements may have used any of our builds. Put on one zero, their energies agreed within 0.13 meV per atom in nine of ten, but about one magnetic run in fifty ended in another state."}, "notes": ["A learned potential took the relaxation's first steps, and DFT finished it. No distortion of lower symmetry was looked for, except any that an order of spins or orbitals brings, so the crystal may be unstable against one.", "The values with spin–orbit coupling rest on a further run, with no atom moved. All the others leave it out. With Pa to Cm we haven't tested the coupling's effect on the formation energy against measurement, and it can differ much between functionals and between programs.", "The hull is built from a list of measured and predicted phases of these elements, in the same method. Most of those were relaxed by a learned potential and then loosely by DFT, which in a few left the potential's cell as it was.", "In our tests the cohesive energies of Th to Cm missed by up to 1 eV per atom.", "A label such as I1 counts that element's sites, in the structure's order.", "Our list of phases has no other structure of this formula, so none was compared.", "Few compounds of Pa have been made, so a missing competing phase is likelier than usual.", "Protactinium has no stable isotope, so this crystal is radioactive.", "Where empty 5f levels set the gap, that in r²SCAN+rVV10 can be far narrower than a hybrid functional's, and we haven't tested it against measurement.", "With spin–orbit coupling a gap in r²SCAN+rVV10 is usually too narrow, so it needn't be nearer the real one than the gap without."], "values": {"formation_energy_eV_per_atom": -1.809, "energy_above_hull_meV_per_atom": 46, "cohesive_energy_eV_per_atom": 3.87, "band_gap_eV": 2.25, "gap_is_direct": true, "least_direct_gap_eV": 2.25, "density_g_per_cm3": 4.81, "volume_Å3_per_atom": 44.02, "magnetic_order": "none", "formation_energy_with_spin_orbit_eV_per_atom": -1.804, "band_gap_with_spin_orbit_eV": 1.91, "least_direct_gap_with_spin_orbit_eV": 1.95, "dimensions_of_bonding": 3, "is_polar": true, "nearest_neighbours_Å": {"Pa–O": 1.82, "Pa–I": 2.99, "Cs–I": 4.06}, "neighbours": {"Cs": "10 I (4 at 4.06, 4 at 4.08 and 2 at 4.24 Å)", "Pa": "1 O at 1.82 Å and 5 I (1 at 2.99 and 4 at 3.06 Å) [PaOI₅ octahedron, uneven bonds, angles 86 to 94°]", "O": "1 Pa at 1.82 Å", "I1": "1 Pa at 2.99 Å and 4 Cs at 4.24 Å", "I2": "1 Pa at 3.06 Å and 4 Cs (2 at 4.06 and 2 at 4.08 Å)"}, "shortest_distances_of_other_pairs_Å": {"Cs–O": 4.31}, "lowest_mixture_of_other_formulas": [{"formula": "Cs2PaI6", "space_group": "Fm-3m", "share_of_atoms": 0.5, "formation_energy_eV_per_atom": -1.514, "structure_is_from": "OQMD"}, {"formula": "PaO2I", "space_group": "Cmcm", "share_of_atoms": 0.222, "formation_energy_eV_per_atom": -3.11, "structure_is_by_analogy": true}, {"formula": "CsI", "space_group": "Pm-3m", "share_of_atoms": 0.167, "formation_energy_eV_per_atom": -1.802, "structure_is_from": "the Materials Project"}, {"formula": "CsI3", "space_group": "Pnma", "share_of_atoms": 0.111, "formation_energy_eV_per_atom": -0.954, "structure_is_from": "the Materials Project"}], "energy_above_that_mixture_meV_per_atom": 46}, "structure": {"cell": {"a": 8.48, "c": 11.019}, "sites": [["Cs", "4b", 0, 0.5, 0], ["Pa", "2a", 0, 0, 0.2341], ["O", "2a", 0, 0, 0.0692], ["I", "2a", 0, 0, 0.5058], ["I", "8c", 0.2544, 0.2544, 0.2512]], "relaxed_in": "r²SCAN+rVV10", "before_relaxation": {"source": "a calculated one from the Alexandria database", "space_group": "I4mm", "cell": {"a": 8.759, "c": 11.464}, "sites": [["Cs", "4b", 0, 0.5, 0], ["Pa", "2a", 0, 0, 0.2392], ["O", "2a", 0, 0, 0.0785], ["I", "2a", 0, 0, 0.503], ["I", "8c", 0.2479, 0.2479, 0.2505]]}}, "notes_on_the_results": {"notes": ["The formation energy is relative to bcc Cs, tetragonal Pa, O₂ molecules and solid I₂.", "No moments survive from a start with parallel spins.", "The band gap is direct, at Γ."]}, "run_times": {"relaxation_and_ground_state": ["The learned potential PET-MAD, first guess at the structure, which DFT may not use (9 atoms): 17 s on 4 vCPUs (Intel Xeon).", "r²SCAN+rVV10 single point, 2 runs (9 atoms): 7 s (16 k-points) and 25 s (3×3×3 k-mesh, spin-polarised) on 4 vCPUs (Intel Xeon).", "r²SCAN+rVV10 relaxation (9 atoms, 3×3×3 k-mesh, 7 steps): 25 s on 4 vCPUs (Intel Xeon).", "r²SCAN+rVV10 relaxation (9 atoms, 5×5×5 k-mesh, 2 steps): 11 s on 16 vCPUs (Intel Xeon).", "r²SCAN+rVV10 single point with band energies, 2 runs (9 atoms, 3×3×3 k-mesh): 8 s (bands at 3 k-points) and 20 s (bands at 37 k-points) on 4 vCPUs (Intel Xeon).", "r²SCAN+rVV10+SOC single point with band energies, 2 runs (9 atoms, 16 k-points): 15 s (bands at 8 k-points) and 21 s (with a search for the band edges over many further k-points) on 16 vCPUs (Intel Xeon).", "Together these used 19 vCPU-minutes."]}}